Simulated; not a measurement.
{"formula": "TiVO4", "space_group": "C222_1", "property": "electric field gradients and quadrupole couplings", "method": {"name": "r²SCAN+U (U = 1.4 eV on Ti and 1 eV on V)", "program": "dft", "known_error": "In our tests on 74 crystals, none a known magnet or with a U, 83 quadrupole couplings lay typically 10% from the measured ones, but small ones can be far off, and in four salts with nearly degenerate d orbitals Fe's Mössbauer splittings were mostly 1.6 to 3 times too large."}, "notes": ["The gradients are for atoms at rest. Vzz is the tensor's principal value of largest size. A coupling is the size of eQVzz/h, for the isotope's tabulated quadrupole moment Q (Stone, IAEA, INDC(NDS)-0833, 2021). A site's number counts its element's sites in the structure's order.", "The gradients are those of the magnetic state, whose order, uneven filling of the orbitals or slight distortion can give a site a gradient or an asymmetry that the structure's symmetry forbids. Where it makes a site's atoms differ, the largest is given. An NQR line leaves out the hyperfine field of that order, which would split it.", "The remaining notes are on the crystal's structure and ground state.", "r²SCAN+U can choose the wrong magnetic order, or give one to a crystal that really has none.", "A U can give moments to a compound with one d electron that really has none, as it does the metal SrVO₃, and VO₂, whose ions really pair."], "caution": "The crystal's structure or ground state is in some doubt; see the notes after the results.", "structure": {"cell": {"a": 5.295, "b": 9.607, "c": 5.304}, "sites": [["Ti", "4a", 0.2399, 0, 0], ["V", "4b", 0, 0.2549, 0.25], ["O", "4b", 0, 0.0372, 0.25], ["O", "4b", 0, 0.4493, 0.25], ["O", "8c", 0.2451, 0.2098, 0.0144]], "relaxed_in": "r²SCAN+U (U = 1.4 eV on Ti and 1 eV on V)", "starting_structure": "a calculated one from the Materials Project"}, "values": {"sites": {"Ti": {"Vzz_1e21_V_per_m2": 3.38, "asymmetry": 0.12, "isotope": "49Ti", "quadrupole_coupling_size_MHz": 20.2, "highest_NQR_line_MHz": 4.31}, "V": {"Vzz_1e21_V_per_m2": 4.17, "asymmetry": 0.52, "Vzz_axis": "at 14° to its shortest bond (to O)", "isotope": "51V", "quadrupole_coupling_size_MHz": 5.25, "highest_NQR_line_MHz": 1.09}, "O1": {"Vzz_1e21_V_per_m2": -3.12, "asymmetry": 0.42, "isotope": "17O", "quadrupole_coupling_size_MHz": 1.93, "highest_NQR_line_MHz": 0.561}, "O2": {"Vzz_1e21_V_per_m2": -1.25, "asymmetry": 0.04, "isotope": "17O", "quadrupole_coupling_size_MHz": 0.776, "highest_NQR_line_MHz": 0.233}, "O3": {"Vzz_1e21_V_per_m2": 3.4, "asymmetry": 0.11, "isotope": "17O", "quadrupole_coupling_size_MHz": 2.11, "highest_NQR_line_MHz": 0.63}}}, "ground_state": {"method": "r²SCAN+U", "program": "dft", "energy_above_hull_meV_per_atom": 30, "magnetic_order": "ferromagnetic"}, "notes_on_the_results": {"notes": ["By Löwdin's projections, V's d orbitals hold 3.14 electrons, and dxy + dx²−y² − (dxz + dyz)/2 − dz² is +0.54, with z along the axis of Vzz. These counts move charge from anions to cations, so they compare only between sites with like neighbours, and to about 0.03 electron. A positive imbalance makes Vzz more positive, but uneven p orbitals, which aren't counted, often outweigh it.", "The remaining notes are on the crystal's structure and ground state.", "Another structure of this formula, one from Alexandria in space group C2/m, lies 25 meV per atom below the crystal.", "The electrons with a U may settle in several states, and this is the lowest that a search found in this cell."]}, "run_times": {"this_property": ["r²SCAN+U single point with electric field gradients (12 atoms, 300 k-points, spin-polarised): 70 s on 4 vCPUs (AMD EPYC).", "r²SCAN+U single point (12 atoms, 300 k-points, spin-polarised): 75 s on 4 vCPUs (AMD EPYC).", "Together these used 9.7 vCPU-minutes."]}}